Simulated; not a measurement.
{"formula": "CuBSeS", "space_group": "I2_12_12_1", "property": "Seebeck coefficient against doping and temperature", "of": {"carriers": "electrons"}, "method": {"name": "Boltzmann equation at a constant relaxation time, on r²SCAN's bands with spin–orbit coupling", "program": "The DFT code and BoltzTraP2 26.3.1", "known_error": "In our only tests with gaps over 1 eV in r²SCAN, on three oxides and TiCoSb, whose gaps reach 2.2 eV, it fell short of all 14 measured coefficients, typically by a third."}, "notes": ["BoltzTraP2 interpolated the bands from 330 k-points that symmetry leaves distinct, and misses further points near the edges by about 1 meV.", "Each mass is that of one parabolic band with as many electrons and the same conductivity or Seebeck coefficient.", "The values without an axis are for grains of all orientations side by side.", "While one sign of carrier conducts, the coefficient depends on how the relaxation time changes with energy, and not on its length. The second set of values has scattering in proportion to the density of states, which in doped crystals missed measurements by more, nearly always falling short, and sometimes had the wrong sign.", "The highest power factor is sought among the dopings of 10¹⁷ to 10²¹ per cm³ that give the coefficient the carriers' own sign, and leave the Fermi level within 0.5 eV of the gap.", "Doping only moves the Fermi level in the static crystal's bands, which is crude at 10²¹ per cm³. Phonon drag and polarons are left out, and whether the crystal can be so doped or so heated isn't calculated.", "The remaining notes are on the crystal's structure and ground state.", "r²SCAN puts Cu's and Ag's filled d levels too high, so such a compound's gap is typically 0.6 to 1.1 eV too narrow, and can close."], "caution": "Some of these results are doubtful; see the notes after them.", "values": {"net_doping_per_cm3": [1e+18, 1e+19, 1e+20, 1e+21], "seebeck_coefficient_microvolt_per_K": {"300 K": [-481, -286, -116, -30], "600 K": [-574, -376, -189, -61], "900 K": [-630, -432, -240, -90]}, "seebeck_coefficient_with_scattering_by_density_of_states_microvolt_per_K": {"300 K": [-420, -231, -79, -5], "600 K": [-517, -321, -140, -15], "900 K": [-570, -372, -182, -31]}, "seebeck_coefficient_by_axis_microvolt_per_K": {"a": {"300 K": [-482, -287, -115, -28], "600 K": [-573, -376, -188, -57], "900 K": [-628, -430, -238, -86]}, "b": {"300 K": [-481, -286, -115, -29], "600 K": [-573, -376, -188, -58], "900 K": [-628, -430, -238, -86]}, "c": {"300 K": [-480, -286, -116, -33], "600 K": [-575, -378, -192, -67], "900 K": [-634, -436, -245, -97]}}, "conductivity_over_relaxation_time_1e18_per_ohm_m_s": {"300 K": [0.064, 0.64, 6.1, 50], "600 K": [0.06, 0.6, 5.9, 48], "900 K": [0.057, 0.57, 5.5, 46]}, "conductivity_over_relaxation_time_by_axis_1e18_per_ohm_m_s": {"a": {"300 K": [0.056, 0.56, 5.4, 43], "600 K": [0.053, 0.53, 5.2, 41], "900 K": [0.05, 0.5, 4.9, 39]}, "b": {"300 K": [0.072, 0.72, 6.9, 55], "600 K": [0.068, 0.68, 6.6, 53], "900 K": [0.063, 0.63, 6.2, 50]}, "c": {"300 K": [0.063, 0.63, 6.1, 52], "600 K": [0.06, 0.6, 5.9, 51], "900 K": [0.057, 0.57, 5.6, 49]}}, "undoped_seebeck_coefficient_microvolt_per_K": {"900 K": -557}, "undoped_seebeck_coefficient_with_scattering_by_density_of_states_microvolt_per_K": {"900 K": -909}, "undoped_seebeck_coefficient_by_axis_microvolt_per_K": {"a": {"900 K": -487}, "b": {"900 K": -543}, "c": {"900 K": -640}}, "undoped_conductivity_over_relaxation_time_1e18_per_ohm_m_s": {"900 K": 0.00014}, "undoped_conductivity_over_relaxation_time_by_axis_1e18_per_ohm_m_s": {"a": {"900 K": 0.00012}, "b": {"900 K": 0.00015}, "c": {"900 K": 0.00013}}, "undoped_carriers_of_each_sign_per_cm3": {"900 K": 1800000000000000.0}, "fermi_level_above_the_conduction_band_bottom_eV": {"300 K": [-0.07, -0.01, 0.08, 0.35], "600 K": [-0.21, -0.09, 0.05, 0.34], "900 K": [-0.37, -0.19, 0.01, 0.32]}, "conductivity_mass_in_electron_masses": {"300 K": [0.44, 0.44, 0.46, 0.57], "600 K": [0.47, 0.47, 0.48, 0.58], "900 K": [0.5, 0.5, 0.51, 0.61]}, "seebeck_mass_in_electron_masses": {"300 K": [0.91, 0.91, 0.93, 1.0], "600 K": [0.93, 0.93, 0.94, 1.0], "900 K": [0.96, 0.96, 0.97, 1.1]}, "highest_power_factor_over_relaxation_time_1e10_W_per_m_K2_s": {"300 K": 8.3, "600 K": 23, "900 K": 41}, "doping_at_that_power_factor_per_cm3": {"300 K": 8e+19, "600 K": 2e+20, "900 K": 4e+20}, "seebeck_coefficient_at_that_power_factor_microvolt_per_K": {"300 K": -130, "600 K": -136, "900 K": -138}, "gap_of_these_bands_eV": 1.82}, "structure": {"cell": {"a": 5.032, "b": 5.237, "c": 9.355}, "sites": [["Cu", "4c", 0, 0.25, 0.1079], ["B", "4c", 0, 0.25, 0.6181], ["Se", "4a", 0.2905, 0, 0.25], ["S", "4b", 0.25, 0.5593, 0]], "relaxed_in": "r²SCAN", "starting_structure": "a calculated one from the Open Quantum Materials Database"}, "ground_state": {"method": "r²SCAN", "program": "dft", "energy_above_hull_meV_per_atom": 37, "magnetic_order": "none"}, "notes_on_the_results": {"notes": ["The bands have a gap of 1.82 eV, against a gap of 1.84 eV without spin–orbit coupling.", "Within 0.3 eV of their bottom, the conduction bands have minima at a point near k = (0.23, 0, 0.99) (2 valleys) and at Γ (one valley, 0.01 eV higher). Here k is in the reciprocal axes of the conventional cell. Valleys with a barrier of under 15 meV between them count as one.", "The undoped values hang on the gap, and the coefficient above all on the assumption that electrons and holes have the same relaxation time. At 900 K they hold only for a perfect crystal, since a real one's defects can outnumber so few carriers. At 900 K the coefficient can be tens of μV/K off, since the sums count no state over 18 kT from the Fermi level. At 300 and 600 K the gap is too wide for the sums to give them."]}, "run_times": {"this_property": ["r²SCAN+SOC single point with band energies, 3 runs (8 atoms, 75 k-points): from 13 s (bands at 58 k-points) to 24 s (bands at 153 k-points) on 16 vCPUs (AMD EPYC), summing to 59 s.", "BoltzTraP2, band interpolation and Boltzmann transport (8 atoms, 14 bands, 330 irreducible k-points): 10 s on 4 vCPUs (AMD EPYC).", "BoltzTraP2, band interpolation and search for valleys (8 atoms, 14 bands, 330 irreducible k-points): 5 s on 4 vCPUs (AMD EPYC).", "Together these used 17 vCPU-minutes."]}}